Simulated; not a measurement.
{"formula": "ZnBe3Se4", "space_group": "P-43m", "property": "point defect", "of": {"defect": "interstitial H"}, "method": {"name": "HSE06 supercell at one k-point, with the atoms held where r²SCAN left them after a search in PBEsol, and corrected for its size", "program": "VASP 6.6.1, with our DFT code for the band gap and the permittivities, and pydefect 0.10.1 for the correction", "known_error": "Hydrogen's levels were 0.09 eV from measured ones on average in eight semiconductors, though in wide gaps it came out deep where a shallow state is also seen."}, "notes": ["Charges from +1 to −1 were calculated, in a supercell of 64 atoms whose images lie 10.6 Å apart. There, at one mean-value k-point, away from Γ, VASP relaxed ten defect structures with PBEsol, and then, with r²SCAN, the best at each charge that the defect held. A relaxation stops, often at its first step in the second functional, once it is predicted to gain under 4 meV more in the first or 8 meV in the second, and that gain is counted. One that runs out of steps may have up to 50 meV left. The size correction (after Kumagai and Oba) uses a static permittivity of 8.1.", "Only its likeliest places were calculated, so a lower one may have been missed. Only the nearest neighbours are listed, so longer bonds may be left out.", "The remaining notes are on the crystal's structure and ground state.", "The gap in r²SCAN is typically 20 to 30% too narrow, by our tests."], "caution": "Some of these results are doubtful; see the notes after them.", "values": {"host_band_gap_eV": 3.56, "stable_charges": [1, -1], "transition_levels": [{"charges": "+1/-1", "above_valence_band_eV": 1.55, "below_conduction_band_eV": 2.01}]}, "structure": {"cell": {"a": 5.293}, "sites": [["Zn", "1a", 0, 0, 0], ["Be", "3c", 0, 0.5, 0.5], ["Se", "4e", 0.2618, 0.2618, 0.2618]], "relaxed_in": "r²SCAN", "starting_structure": "a calculated one, made by putting other elements into a structure from the Materials Project or the Crystallography Open Database and relaxing it with the learned potential PET-OMat"}, "ground_state": {"method": "r²SCAN", "program": "our DFT code", "energy_above_hull_meV_per_atom": 25, "magnetic_order": "none"}, "notes_on_the_results": {"notes": ["VASP then ran HSE06 on four of the defect's structures and on the perfect cell, with the atoms held. Those are the states that were stable in r²SCAN or might become so, and the hybrid hasn't tested any other charge. The valence-band top is the perfect cell's highest level, moved by r²SCAN's step from its k-point to the true top, and the gap of 3.6 eV is HSE06's by our DFT code.", "As the Fermi level rises through the gap, the defect's charge goes from +1 to −1. (+1/−1) lies 1.55 eV above the valence-band top and 2.01 eV below the conduction-band bottom. It takes more than one electron at once (negative U), and there the charge 0 lies 0.62 eV higher.", "Counting from the valence-band top, the study from r²SCAN's energies, in the same gap, has (+1/−1) at 1.52 eV.", "At a charge of +1, it has 1 Se at 1.51 Å. At a charge of −1, it has 2 Be at 1.44 Å, and 2 Be atoms have moved 0.8 Å towards it.", "HSE06 often makes so wide a gap too narrow, by a few tenths of an eV or, in the widest, by over 2 eV, so levels may lie further from one edge or both than is given, and one just inside the true gap may be missed."]}, "run_times": {"this_property": ["Our DFT code, r²SCAN single point (8 atoms, 54 k-points): 6 s on 4 vCPUs (AMD EPYC).", "Our DFT code, HSE06 single point (8 atoms, 32 k-points): 10 s on 16 vCPUs (AMD EPYC).", "Our DFT code, r²SCAN single point with band energies (8 atoms, 128 k-points, bands at 4 k-points): 9 s on 4 vCPUs (AMD EPYC).", "Our DFT code, r²SCAN DFPT Γ-point phonons, permittivity and Born charges with their ground state (8 atoms, 54 k-points, further k-points of its own for the field's response): 44 s on 4 vCPUs (AMD EPYC).", "pydefect, finite-size charge corrections, 15 runs: 2 to 3 s each on 4 vCPUs (AMD EPYC), summing to 42 s.", "Its runs, timed or not, include those on the perfect crystal, and the semilocal search for the defect's structures."]}}